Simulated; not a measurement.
{"formula": "V2AlC", "space_group": "P6_3/mmc", "property": "surface energy and work function", "of": {"face": "(1 0 -1 0)", "termination": "Al (out of V2Al), with 2 V (out of V2Al) at 0.83 Å and 2 C at 1.67 Å beneath it as cut"}, "method": {"name": "r²SCAN on a slab", "program": "dft", "known_error": "In our r²SCAN tests, work functions were 0.2 eV too low on average and up to 0.7 (37 faces of 16 crystals), and five elements' mean surface energies within 21% of measurement; compounds' are untested."}, "notes": ["The surface stress is rough: in our test on one face of a metal, it went from 0.8 to 1.9 N/m with the mesh and the thickness.", "The cut isn't flat, but goes round some atoms.", "The cut breaks 31.7 V–V (2.80 to 2.89 Å), 10.6 Al–Al (2.89 Å), 10.6 V–Al (2.72 Å) and 10.6 V–C (2.01 Å) bonds per nm², for the two new faces together.", "The slab is bare and stoichiometric. A learned potential (PET-OMat) chose its cut and starting positions, from which r²SCAN relaxed it. A reconstruction may have been missed, and no other thickness was tried."], "values": {"surface_energy_J_per_m2": 2.31, "work_function_eV": 4.31, "tensile_surface_stress_averaged_over_directions_N_per_m": 1.4, "outer_atoms_move_out_from_slab_middle_A": {"Al": -0.14}}, "structure": {"cell": {"a": 2.885, "c": 13.117}, "sites": [["V", "4f", "1/3", "2/3", 0.5856], ["Al", "2c", "1/3", "2/3", 0.25], ["C", "2a", 0, 0, 0]], "relaxed_in": "r²SCAN", "starting_structure": "a calculated one from the Materials Project", "slab": {"atoms": 40, "thickness_A": 12.5, "surface_cell": {"a": 2.89, "b": 13.12, "gamma": 90.0}}}, "ground_state": {"method": "r²SCAN", "program": "dft", "energy_above_hull_meV_per_atom": 0, "magnetic_order": "none"}, "run_times": {"this_property": ["The learned potential PET-OMat, first guess at the structure, which DFT may not use (8 atoms): 9 s on 4 vCPUs (AMD EPYC).", "The learned potential PET-OMat, screening and relaxations of candidate slabs, 3 runs (at most 112 atoms): from 48 s (1 face) to 2.3 min (13 faces) on 16 vCPUs (AMD EPYC), summing to 3.9 min.", "r²SCAN relaxation in a fixed cell (8 atoms, 169 k-points, cell with vacuum, 4 steps): 23 s on 4 vCPUs (AMD EPYC).", "r²SCAN relaxation in a fixed cell, 3 runs (cell with vacuum): from 2.1 min (40 atoms, 39 k-points, 5 steps) to 13 min (80 atoms, 21 k-points, 7 steps) on 16 vCPUs, summing to 25 min.", "r²SCAN single point, 4 runs (8 atoms): from 11 s (1,805 k-points) to 3.7 min (2,565 k-points) on 4 vCPUs, summing to 5.7 min.", "r²SCAN single point, 4 runs: from 67 s (40 atoms, 95 k-points, cell with vacuum) to 6.9 min (80 atoms, 50 k-points, cell with vacuum) on 16 vCPUs, summing to 12 min.", "Together these used 11 vCPU-hours.", "These runs were for 4 cuts of its faces together."]}}